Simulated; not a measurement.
{"formula": "BaSr4Te5", "space_group": "I4/mmm", "property": "Raman spectrum", "method": {"name": "harmonic modes at Γ, from force constants by displacements in r²SCAN+rVV10, and Born charges and Raman tensors by perturbation theory in r²SCAN, with Placzek's formula for a powder's areas at 532 nm and 300 K, off resonance", "program": "The DFT code, with our own scripts for the modes, their symmetries and their areas", "known_error": "In our tests on 40 insulators, half of 110 measured Raman lines were met within 1.4%, and nine in ten within 7%; the line of largest area was the one that is measured strongest in 8 of 10 crystals (whose spectra we took from memory), and no efficiency was set against a measured one."}, "notes": ["Strongest means of largest area. Widths aren't calculated, and a narrow line may stand taller.", "Only a few kinds of bond are examined in naming a mode's motion, so it may also stretch others.", "The values leave out spin–orbit coupling.", "The remaining notes are on the crystal's structure and ground state.", "The gap in r²SCAN+rVV10 is typically 20 to 30% too narrow, by our tests.", "With spin–orbit coupling a gap in r²SCAN+rVV10 is usually too narrow, so it needn't be nearer the real one than the gap without."], "caution": "Some of these results are doubtful; see the notes after them.", "structure": {"cell": {"a": 4.773, "c": 33.679}, "sites": [["Ba", "2a", 0, 0, 0], ["Sr", "4e", 0, 0, 0.201], ["Sr", "4e", 0, 0, 0.3986], ["Te", "2b", 0, 0, 0.5], ["Te", "4e", 0, 0, 0.1026], ["Te", "4e", 0, 0, 0.2997]], "relaxed_in": "r²SCAN+rVV10", "starting_structure": "a calculated one from the Alexandria database"}, "values": {"lines_allowed_by_symmetry": 8, "strongest_line_cm-1": 77, "strongest_line_percent_of_area": 33, "strongest_line_efficiency_1e-9_per_cm_per_sr": 4.6, "total_efficiency_1e-9_per_cm_per_sr": 14, "lines": [{"frequency_cm-1": 31, "symmetry": "Eg", "area_percent_of_strongest": null, "kinetic_energy_and_motion": "Te 61%, Sr 39%"}, {"frequency_cm-1": 48, "symmetry": "Eg", "area_percent_of_strongest": null, "kinetic_energy_and_motion": "Te 60%, Sr 40%"}, {"frequency_cm-1": 77, "symmetry": "A1g", "area_percent_of_strongest": 100, "kinetic_energy_and_motion": "Te 60%, Sr 40%"}, {"frequency_cm-1": 88, "symmetry": "A1g", "area_percent_of_strongest": 25, "kinetic_energy_and_motion": "Te 66%, Sr 34%"}, {"frequency_cm-1": 113, "symmetry": "Eg", "area_percent_of_strongest": 32, "kinetic_energy_and_motion": "Sr 61%, Te 39%; stretches Sr–Te"}, {"frequency_cm-1": 115, "symmetry": "Eg", "area_percent_of_strongest": 9, "kinetic_energy_and_motion": "Sr 60%, Te 40%; stretches Sr–Te"}, {"frequency_cm-1": 126, "symmetry": "A1g", "area_percent_of_strongest": 57, "kinetic_energy_and_motion": "Sr 64%, Te 36%; stretches Sr–Te"}, {"frequency_cm-1": 144, "symmetry": "A1g", "area_percent_of_strongest": 77, "kinetic_energy_and_motion": "Sr 62%, Te 38%; stretches Sr–Te"}], "optical_modes_by_where_symmetry_allows_them": {"Raman": "4A1g + 4Eg", "infrared": "5A2u + 5Eu"}, "mean_electronic_permittivity": 5.38}, "ground_state": {"method": "r²SCAN+rVV10", "program": "dft", "energy_above_hull_meV_per_atom": 13, "magnetic_order": "none"}, "notes_on_the_results": {"notes": ["Its lines under 50 cm⁻¹ aren't counted among the strongest, in the shares or in the efficiencies. They lie close to the laser's own line, and their areas go nearly as the inverse square of an unsure frequency. As calculated, and in percent of the strongest line above 50 cm⁻¹, those areas are 12 at 31 and 28 at 48 cm⁻¹.", "The line at 144 cm⁻¹ is 77% as strong as the strongest, so the calculation's error could make them change places.", "In the vibration at 77 cm⁻¹, with the largest move of an atom taken as 0.1 Å, the first-order changes of length include −0.10 to +0.11 Å for Sr–Te (3.31 to 3.42 Å long, and changing most at 3.32) and −0.08 to 0.00 Å for Ba–Te (3.38 to 3.46 Å long, and changing most at 3.46).", "For the three strongest lines above 50 cm⁻¹, the sites with at least 15% of the kinetic energy are: Te2 (36%), Sr2 (35%) and Te3 (24%) in the A1g line at 77 cm⁻¹; Sr2 (33%), Te2 (32%) and Sr1 (28%) in the A1g line at 144 cm⁻¹; Sr1 (38%), Te3 (32%) and Sr2 (26%) in the A1g line at 126 cm⁻¹. An element's sites are numbered in the structure's order.", "With a least direct gap of only 1.99 eV in r²SCAN+rVV10, the Raman strengths are rough, and in our test a gap of 1.2 eV gave ZnO the wrong strongest line. They grow fast as a gap narrows, so any error in the gap shows in them, and a laser of 2.33 eV that is near the real gap, or above it, gives other strengths, by resonance.", "A separate calculation of its harmonic spectrum, by frozen waves, found no imaginary mode at its own wavevectors."]}, "run_times": {"this_property": ["r²SCAN+rVV10 finite-difference Γ-point phonons with their ground state (10 atoms, 49 k-points): 38 s on 16 vCPUs (AMD EPYC).", "r²SCAN DFPT permittivity and Born charges with their ground state (10 atoms, 49 k-points, further k-points of its own for the field's response): 32 s on 16 vCPUs (AMD EPYC).", "r²SCAN DFPT Raman tensors and χ⁽²⁾ with their ground state (10 atoms, 25 k-points, 200-point k-mesh for the density and further k-points of its own for the field's response): 4.5 min on 16 vCPUs (Intel Xeon).", "Together these used 91 vCPU-minutes."]}}